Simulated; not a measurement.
{"material": "HfAl₃ on GaN(0001)", "family": "contacts to nitride semiconductors", "design": {"semiconductor": "GaN", "face": "(0001)", "contact": "HfAl3"}, "name": "HfAl₃ on GaN(0001)", "semiconductor": "GaN", "semiconductor_face": "(0001)", "contact": "HfAl3", "contact_structure": "D0₂₃", "contact_space_group": "I4/mmm", "spin": "none, so any magnetic order is left out", "terminating_element": null, "segregated_element": null, "method": "Periodic cells of alternating semiconductor and contact, each with two interfaces and its own orientation of the contact, which takes the strain. The learned potential PET-MAD chose each cell's endings and arrangement. Our DFT code then relaxed all but the semiconductor's middle in r²SCAN (PAW, 480 eV). A barrier joins r²SCAN's Fermi level to the bulk's HSE06 band edges through the electrostatic potential in that middle, with spin–orbit coupling in the valence edge. It is the named face's, and the interface energy is the mean of that face's and the opposite one's. The interface energy is against the bulk semiconductor and the strained contact, whose strain energy is the learned potential's, at the chemical potentials given, which are in the middle of any range that is left free, and against the pure element for any added atoms. That with no reservoir has each cell at the potentials that favour it least, of those that the two crystals allow. A relaxation has settled once its forces are under 0.12 eV/Å and the next step promises under 0.03 eV, or once they are under 0.35 eV/Å and two steps have gained under 0.03 eV.", "check_against_measurements": {"summary": "This method failed its comparison with measurements on such contacts. Against published electron barriers of 13 contacts on GaN and AlN, it was 1.16 eV off (root mean square), though studies of n-type and p-type layers differ by more than that among themselves. Within one study, the difference between two contacts was 1.00 eV off, which is worse than the 0.42 eV of predicting none. AlGaN₂, BN, most compounds and interface energies are unchecked. That comparison came before the search was made to favour stoichiometric faces, and a rerun of most of its cases was still worse than predicting none. The calculated gaps of GaN and AlN are 3.15 and 5.61 eV, against a measured 3.43 (Liu et al., MRS Proceedings) and 6.02 (Physical Review B 82, 075208, 2010). So these values are this method's, and aren't known to be a real contact's.", "properties": {}}, "notes": ["on this polar face the barrier is rough, as the potential's slope in the semiconductor's middle is followed in a straight line to the face", "every interface is clean and at 0 K; the search lets the outer 3 to 4 Å of each crystal mix, which for a reactive metal can take up most or all of the contact, as that may be only 11 Å thick", "the search is short and can miss the lowest arrangement, and the barriers have no image lowering or band bending", "the k-mesh is shifted to leave out the zone's centre, so states at a band's very edge aren't sampled; a negative barrier means that the Fermi level lies in the band, and its size is rough", "VASP supplied the band edges' small steps from the k-mesh to the true extrema, and the spin–orbit shift", "in choosing the cells, any more or less N than a stoichiometric face has was priced at whichever end of the semiconductor's range of chemical potentials favours it least", "the search could add or remove outer atoms, so the element that meets the contact needn't be the one that usually ends this face"], "caution": "Some of these results are doubtful; see the notes after them.", "electron_barrier_eV": 0.32, "hole_barrier_eV": 2.83, "hse06_band_gap_eV": 3.15, "interface_energy_J_per_m2": -0.66, "interface_energy_with_no_reservoir_J_per_m2": 0.33, "values_are": "means over the cells", "cells_without_a_result": 0, "barrier_standard_error_eV": 0.27, "barrier_standard_error_is": "from the 0.27 eV by which such a contact's cells usually scatter", "chemical_potentials_against_the_elements_eV": {"Ga": -0.65, "N": -0.65, "Hf": -0.88, "Al": -0.29}, "cells": [{"contact_face": "(001)", "contact_strains_percent": [-1.8, -5.5], "area_angstrom2": 44.0, "formula": "Al30Ga45Hf9N52", "electron_barrier_eV": 0.32, "hole_barrier_eV": 2.83, "interface_energy_J_per_m2": -0.66, "rough_electron_barrier_at_the_opposite_face_eV": 0.67, "k_mesh": [6, 4, 1], "largest_force_eV_per_angstrom": 0.047, "relaxation_settled": true, "thickest_mixed_layer_angstrom": 0.6, "contact_atoms": 39, "contact_atoms_over_3.6_angstrom_from_the_semiconductors": 19, "structure_from_the_learned_potential": {"lattice_angstrom": [[0.0, 5.523, 0.0], [-7.971, -2.761, 0.0], [-3.972, -2.107, 39.715]], "species": ["Al", "Hf", "Al", "Hf", "Hf", "Al", "N", "N", "Al", "Al", "Al", "Al", "Al", "N", "N", "N", "N", "N", "Ga", "Ga", "Ga", "Ga", "Ga", "N", "N", "N", "N", "N", "Ga", "Ga", "Ga", "Ga", "Ga", "N", "N", "N", "N", "N", "Ga", "Ga", "Ga", "Ga", "Ga", "N", "N", "N", "N", "N", "Ga", "Ga", "Ga", "Ga", "Ga", "N", "N", "N", "N", "N", "Ga", "Ga", "Ga", "Ga", "Ga", "N", "N", "N", "N", "N", "Ga", "Ga", "Ga", "Ga", "Ga", "N", "N", "N", "N", "N", "Ga", "Ga", "Ga", "Ga", "Ga", "Ga", "Ga", "N", "N", "N", "Ga", "Ga", "N", "Ga", "N", "N", "Ga", "Ga", "N", "N", "Ga", "Ga", "Ga", "N", "N", "N", "Al", "Al", "N", "N", "Al", "Al", "N", "N", "Hf", "Hf", "Hf", "Al", "Al", "Al", "Al", "Al", "Al", "Al", "Al", "Al", "Al", "Al", "Al", "Hf", "Hf", "Hf", "Al", "Al", "Al", "Al", "Al", "Al"], "cartesian_positions_angstrom": [[-3.666, 1.105, -15.114], [-1.01, 1.129, -15.072], [-0.938, 3.899, -15.013], [-3.569, 3.858, -14.967], [-6.294, 1.29, -14.842], [-6.258, -1.502, -14.687], [-0.081, 3.7, -13.161], [-1.402, 0.959, -12.99], [-4.882, 2.701, -12.683], [-2.942, -0.084, -12.662], [-1.661, 2.766, -12.596], [-7.885, 2.712, -12.525], [-6.507, 0.03, -12.487], [-3.193, -0.002, -10.782], [-4.783, 2.754, -10.769], [-1.612, 2.791, -10.706], [-6.382, -0.003, -10.652], [-7.928, 2.76, -10.655], [-4.762, -0.932, -10.078], [-3.191, 1.837, -10.077], [-1.588, 4.614, -10.034], [-0.028, 1.843, -10.018], [-6.351, 1.85, -10.005], [-4.773, -0.926, -8.133], [-3.19, 1.838, -8.133], [-1.595, 4.61, -8.105], [-0.004, 1.845, -8.093], [-6.363, 1.841, -8.085], [-6.367, -0.006, -7.456], [-1.602, 2.765, -7.456], [-3.191, 0.005, -7.459], [-4.77, 2.765, -7.452], [-7.969, -2.76, -7.447], [-6.373, -0.002, -5.514], [-3.189, 0.002, -5.516], [-4.778, 2.764, -5.512], [0.001, -0.001, -5.508], [-1.596, 2.762, -5.514], [0.001, 1.842, -4.866], [-4.78, -0.919, -4.863], [-6.373, 1.84, -4.867], [-1.595, 4.603, -4.866], [-3.186, 1.841, -4.863], [0.0, 1.841, -2.917], [-4.783, -0.92, -2.917], [-6.377, 1.841, -2.917], [-1.594, 4.602, -2.917], [-3.188, 1.841, -2.917], [-6.377, 0.0, -2.277], [-3.188, 0.0, -2.277], [-4.783, 2.761, -2.277], [0.0, 0.0, -2.277], [-1.594, 2.761, -2.277], [-6.377, 0.0, -0.32], [-3.188, 0.0, -0.32], [-4.783, 2.761, -0.32], [0.0, 0.0, -0.32], [-1.594, 2.761, -0.32], [0.0, 1.841, 0.32], [-4.783, -0.92, 0.32], [-6.377, 1.841, 0.32], [-1.594, 4.602, 0.32], [-3.188, 1.841, 0.32], [0.0, 1.841, 2.277], [-4.783, -0.92, 2.277], [-6.377, 1.841, 2.277], [-1.594, 4.602, 2.277], [-3.188, 1.841, 2.277], [-6.377, 0.0, 2.917], [-3.188, 0.0, 2.917], [-4.783, 2.761, 2.917], [0.0, 0.0, 2.917], [-1.594, 2.761, 2.917], [-6.372, 0.025, 4.953], [-3.188, -0.014, 4.915], [-4.786, 2.792, 4.928], [0.025, -0.004, 4.866], [-1.628, 2.714, 4.853], [-0.009, 1.845, 5.242], [-4.762, -0.896, 5.614], [-6.361, 1.879, 5.565], [-1.577, 4.571, 5.609], [-3.233, 1.814, 5.556], [-8.235, -2.717, 7.811], [-1.691, 3.136, 7.72], [-4.846, -0.758, 7.622], [-6.484, 1.987, 7.558], [-3.281, 1.99, 7.576], [-4.89, 2.928, 8.28], [-6.453, 0.172, 8.271], [-0.187, 1.95, 8.181], [-3.327, 0.232, 8.431], [-1.693, 4.74, 8.758], [-4.963, 2.992, 10.286], [-0.243, 2.04, 10.342], [-1.765, 4.815, 10.632], [-6.54, 0.262, 10.273], [-3.454, 0.289, 10.444], [-5.008, -0.699, 10.983], [-6.526, 2.046, 11.014], [-3.427, 2.077, 11.095], [-0.215, 0.305, 11.162], [-1.7, 2.981, 11.184], [-4.975, -0.705, 12.955], [-0.224, 0.213, 13.092], [-1.681, 2.938, 13.112], [-6.534, 1.98, 13.033], [-3.378, 1.996, 13.108], [-6.496, 0.22, 13.671], [-3.42, 0.197, 13.659], [-8.109, -0.769, 13.723], [-1.78, 4.755, 13.664], [-4.978, 2.988, 14.022], [-2.081, 4.608, 15.941], [-7.805, -0.931, 15.954], [-4.941, -0.13, 16.003], [-7.086, 1.842, 16.138], [-2.784, 1.847, 16.135], [-3.615, 3.253, 18.288], [-6.318, 0.387, 18.325], [-0.959, 0.452, 18.274], [-0.976, 3.213, 18.27], [-3.593, 0.41, 18.321], [-6.305, 3.236, 18.314], [-2.287, 4.568, 20.425], [-4.953, 1.809, 20.39], [-7.618, -0.961, 20.48], [-2.299, 1.811, 20.548], [-4.943, -0.956, 20.518], [-7.614, 1.804, 20.552], [-0.991, 0.43, 22.677], [-3.598, 3.187, 22.631], [-6.276, 0.421, 22.582], [-3.588, 0.446, 22.658], [-6.287, 3.165, 22.592], [-0.98, 3.213, 22.653]]}, "structure_relaxed_in_r2scan": {"lattice_angstrom": [[0.0, 5.523, 0.0], [-7.971, -2.761, 0.0], [-3.874, -2.109, 39.45]], "species": ["Al", "Hf", "Al", "Hf", "Hf", "Al", "N", "N", "Al", "Al", "Al", "Al", "Al", "N", "N", "N", "N", "N", "Ga", "Ga", "Ga", "Ga", "Ga", "N", "N", "N", "N", "N", "Ga", "Ga", "Ga", "Ga", "Ga", "N", "N", "N", "N", "N", "Ga", "Ga", "Ga", "Ga", "Ga", "N", "N", "N", "N", "N", "Ga", "Ga", "Ga", "Ga", "Ga", "N", "N", "N", "N", "N", "Ga", "Ga", "Ga", "Ga", "Ga", "N", "N", "N", "N", "N", "Ga", "Ga", "Ga", "Ga", "Ga", "N", "N", "N", "N", "N", "Ga", "Ga", "Ga", "Ga", "Ga", "Ga", "Ga", "N", "N", "N", "Ga", "Ga", "N", "Ga", "N", "N", "Ga", "Ga", "N", "N", "Ga", "Ga", "Ga", "N", "N", "N", "Al", "Al", "N", "N", "Al", "Al", "N", "N", "Hf", "Hf", "Hf", "Al", "Al", "Al", "Al", "Al", "Al", "Al", "Al", "Al", "Al", "Al", "Al", "Hf", "Hf", "Hf", "Al", "Al", "Al", "Al", "Al", "Al"], "cartesian_positions_angstrom": [[-3.713, 1.098, -15.088], [-1.082, 1.098, -15.059], [-0.981, 3.878, -14.91], [-3.626, 3.843, -14.944], [-6.326, 1.29, -14.874], [-6.33, -1.512, -14.666], [-0.084, 3.708, -13.107], [-1.396, 0.945, -12.945], [-4.97, 2.77, -12.67], [-2.934, -0.109, -12.698], [-1.63, 2.742, -12.572], [-7.828, 2.748, -12.525], [-6.488, 0.014, -12.5], [-3.186, -0.007, -10.786], [-4.781, 2.748, -10.744], [-1.61, 2.784, -10.677], [-6.374, 0.003, -10.64], [-7.93, 2.751, -10.626], [-4.758, -0.934, -10.089], [-3.193, 1.829, -10.088], [-1.586, 4.615, -10.045], [-0.014, 1.837, -10.029], [-6.349, 1.845, -10.005], [-4.771, -0.926, -8.12], [-3.19, 1.833, -8.121], [-1.597, 4.608, -8.094], [-0.001, 1.844, -8.081], [-6.363, 1.84, -8.064], [-6.365, -0.008, -7.463], [-1.601, 2.761, -7.467], [-3.19, 0.001, -7.464], [-4.768, 2.763, -7.459], [-7.969, -2.762, -7.456], [-6.372, -0.004, -5.507], [-3.188, 0.001, -5.509], [-4.776, 2.763, -5.505], [0.001, -0.002, -5.502], [-1.595, 2.761, -5.51], [0.001, 1.841, -4.874], [-4.78, -0.921, -4.869], [-6.373, 1.839, -4.874], [-1.594, 4.602, -4.872], [-3.186, 1.841, -4.87], [0.0, 1.841, -2.917], [-4.783, -0.92, -2.917], [-6.377, 1.841, -2.917], [-1.594, 4.602, -2.917], [-3.188, 1.841, -2.917], [-6.377, 0.0, -2.277], [-3.188, 0.0, -2.277], [-4.783, 2.761, -2.277], [0.0, 0.0, -2.277], [-1.594, 2.761, -2.277], [-6.377, 0.0, -0.32], [-3.188, 0.0, -0.32], [-4.783, 2.761, -0.32], [0.0, 0.0, -0.32], [-1.594, 2.761, -0.32], [0.0, 1.841, 0.32], [-4.783, -0.92, 0.32], [-6.377, 1.841, 0.32], [-1.594, 4.602, 0.32], [-3.188, 1.841, 0.32], [0.0, 1.841, 2.277], [-4.783, -0.92, 2.277], [-6.377, 1.841, 2.277], [-1.594, 4.602, 2.277], [-3.188, 1.841, 2.277], [-6.377, 0.0, 2.917], [-3.188, 0.0, 2.917], [-4.783, 2.761, 2.917], [0.0, 0.0, 2.917], [-1.594, 2.761, 2.917], [-6.399, 0.033, 4.883], [-3.209, 0.033, 4.883], [-4.804, 2.795, 4.884], [-0.022, 0.034, 4.882], [-1.615, 2.795, 4.882], [-0.024, 1.876, 5.528], [-4.806, -0.883, 5.527], [-6.402, 1.878, 5.526], [-1.617, 4.638, 5.528], [-3.21, 1.878, 5.526], [-8.016, -2.694, 8.144], [-1.636, 2.828, 8.144], [-4.824, -0.853, 7.493], [-6.422, 1.906, 7.491], [-3.226, 1.906, 7.492], [-4.826, 2.826, 8.126], [-6.426, 0.067, 8.133], [-0.045, 1.902, 7.494], [-3.226, 0.067, 8.133], [-1.633, 4.664, 7.494], [-4.842, 2.848, 10.085], [-0.061, 1.928, 10.766], [-1.655, 4.689, 10.766], [-6.446, 0.091, 10.097], [-3.238, 0.09, 10.098], [-4.844, -0.827, 10.705], [-6.432, 1.935, 10.746], [-3.255, 1.935, 10.745], [-0.062, 0.089, 10.115], [-1.651, 2.85, 10.115], [-4.858, -0.727, 12.648], [-0.09, 0.085, 13.373], [-1.658, 2.846, 13.369], [-6.477, 1.95, 12.704], [-3.24, 1.95, 12.703], [-6.457, 0.14, 13.327], [-3.262, 0.14, 13.326], [-8.041, -0.825, 12.759], [-1.675, 4.698, 12.76], [-4.86, 2.978, 13.669], [-2.046, 4.55, 15.747], [-7.708, -0.95, 15.748], [-4.884, -0.177, 15.724], [-7.07, 1.845, 15.791], [-2.675, 1.812, 15.794], [-3.563, 3.205, 18.002], [-6.254, 0.39, 18.055], [-0.901, 0.397, 18.017], [-0.919, 3.165, 18.027], [-3.545, 0.39, 18.065], [-6.245, 3.208, 18.027], [-2.233, 4.532, 20.17], [-4.905, 1.789, 20.134], [-7.57, -0.986, 20.195], [-2.258, 1.776, 20.305], [-4.896, -0.975, 20.277], [-7.558, 1.777, 20.283], [-0.927, 0.402, 22.411], [-3.552, 3.179, 22.382], [-6.236, 0.398, 22.324], [-3.564, 0.428, 22.42], [-6.239, 3.134, 22.327], [-0.923, 3.188, 22.376]]}}], "notes_on_the_results": {"notes": ["in cell 1 the two interfaces together hold much more N than the semiconductor's formula gives, as the search could add and remove atoms; a real contact with less N to draw on could have another barrier", "a negative interface energy may mean that the two crystals gain by reacting, or may come from where a free chemical potential was put in its range. The barrier is that of the arrangements found, and another search could give a different one", "the search could add or remove atoms at the chemical potentials given, as if from a reservoir, and the interface energy includes what that gained; had the two crystals been their only source, with pure elements left over, the same cells would give 0.33 J/m², or less if those elements reacted in turn"]}, "run_times": ["structure search with the learned potential PET-MAD (136 atoms): 809 s on 16 vCPUs (AMD EPYC).", "r²SCAN relaxation in our DFT code (136 atoms): 300 s on 16 vCPUs (AMD EPYC).", "r²SCAN single point in our DFT code (136 atoms): 927 s on 16 vCPUs (AMD EPYC)."]}